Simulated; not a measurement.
{"formula": "Bi12GeO20", "space_group": "I23", "property": "the gap in a hybrid whose exact exchange follows the crystal's screening at every distance", "method": {"name": "a range-separated dielectric-dependent hybrid, starting from the crystal as relaxed in r²SCAN", "program": "dft", "run_in": "DD-RSH-CAM with spin–orbit coupling", "in_general": "DD-RSH-CAM (Chen et al., 2018, Phys. Rev. Materials 2, 073803) has full exact exchange at short range, and at long range a share 1/ε∞, by r²SCAN. Elements beyond Ni bring spin–orbit coupling, except beside some lanthanides. Zero-point motion is omitted. On 37 semiconductors without O or Cu, at measured cells, its mean error was 0.16 eV, and plain HSE06's 0.22. Many oxides' gaps are 0.5 to 1 eV too wide. The DFT code gives the permittivity, the screening and the levels. Our own scripts fit the range, and find the band edges, taking levels between the k-mesh's points from a like hybrid of shorter range."}, "notes": ["The DFT code calculated the crystal as relaxed in r²SCAN, with no atom moved, and made its orbitals self-consistent in the dielectric-dependent hybrid DD-RSH-CAM. Here its share of exact exchange falls from 100% at short range to 17.6% at long range, and the rest is PBE's. The share is half way down when two electrons are 0.37 Å apart.", "The share at long range is the inverse of the electronic permittivity, which by perturbation theory in r²SCAN is 5.68."], "values": {"band_gap_by_DD-RSH-CAM_in_eV": 3.94, "excess_of_the_least_direct_gap_over_the_band_gap_by_DD-RSH-CAM_in_eV": 0.29, "electronic_permittivity_by_r²SCAN": 5.68, "inverse_range_of_the_screening_in_Å⁻¹": 1.29}, "structure": {"cell": {"a": 10.191}, "sites": [["Bi", "24f", 0.0165, 0.1762, 0.6813], ["Ge", "2a", 0, 0, 0], ["O", "8c", 0.1003, 0.1003, 0.1003], ["O", "8c", 0.3049, 0.3049, 0.3049], ["O", "24f", 0.0127, 0.3663, 0.2515]], "relaxed_in": "r²SCAN", "starting_structure": "a measured one from the Crystallography Open Database"}, "notes_on_the_results": {"notes": ["The inverse range, μ = 1.29 Å⁻¹, is fitted to the screening, as calculated at 1204 wavevectors in the random-phase approximation on r²SCAN's bands.", "Band gap in DD-RSH-CAM, with spin–orbit coupling: 3.94 eV, indirect, from a point near k = (0.03, 0.02, 0.01) to a point near k = (0.68, 0, 0). The least direct gap is 4.23 eV, at a point near k = (0.03, 0.02, 0.01). Without the coupling the band gap is 4.27 eV. The change that the coupling makes was found on a coarser k-mesh. Here k is in the reciprocal axes of the conventional cell."]}, "run_times": {"this_calculation": ["r²SCAN DFPT permittivity and Born charges with their ground state (33 atoms, 3×3×3 k-mesh, 4×4×4 k-mesh for the field's response in a reduced basis): 6.4 min on 16 vCPUs (Intel Xeon).", "RPA@r²SCAN dielectric matrix at one q-point with its ground state (33 atoms, 1 k-point, 2,208 empty bands, 100 eV screening cutoff): 2.0 min on 16 vCPUs (AMD EPYC).", "DD-RSH-CAM single point, 2 runs (33 atoms): 36 s (2×2×2 k-mesh) and 3.4 min (3×3×3 k-mesh) on 16 vCPUs.", "DD-RSH-CAM's screened stand-in single point with band energies, 2 runs (33 atoms): 69 s (2×2×2 k-mesh, bands at 2 k-points) and 5.3 min (3×3×3 k-mesh, bands at 4 k-points) on 16 vCPUs.", "r²SCAN+SOC single point with band energies (33 atoms, 3×3×3 k-mesh, with a search for the band edges over many further k-points): 13 min on 16 vCPUs (AMD EPYC).", "DD-RSH-CAM+SOC single point (33 atoms, 2×2×2 k-mesh): 7.4 min on 32 vCPUs (Intel Xeon).", "DD-RSH-CAM's screened stand-in+SOC single point with band energies (33 atoms, 2×2×2 k-mesh, bands at 3 k-points): 9.5 min on 32 vCPUs (Intel Xeon).", "Together these used 18 vCPU-hours."]}}